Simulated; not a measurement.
{"reaction": "SiPh(OMe)3 → Si(OMe)3 + Ph", "what": "Loss of Ph from trimethoxy(phenyl)silane as a radical, in the gas", "ligands": {"Ph": "phenyl", "OMe": "methoxo"}, "about": "Each species is calculated as one uncharged molecule in vacuum, in its lowest form found, whatever its form in a real solid, liquid or vapour. Molecules are chosen to fill series, and some have never been made.", "series": ["Loss of Ph from MPh(OMe)3 as a radical, in the gas", "Loss of X from Si(OMe)3X as a radical, in the gas", "Loss of Ph from SiPhZ3 as a radical, in the gas"], "method": {"program": "Our DFT code, in Gaussian basis sets, with all electrons and scalar relativity (X2C).", "structures": "Shapes, conformers and spins were searched with the learned potential OrbMol-v2. The lowest few of each spin were then relaxed in PBE0-D3(BJ), which also gave the harmonic vibrations. That used x2c-TZVPPall on C and H, and the energies' basis on other atoms.", "energies": "Single points on those structures, each with a search for lower electronic states, in x2c-TZVPPall (quadruple zeta from K on) with added diffuse functions, and with no counterpoise correction. Open shells are unrestricted, and so is a singlet where that lowers it. Each species has the spin that is lowest in ωB97M-V, which is the main method. ωB97M(2) is a double hybrid.", "CCSD(T)": "On restricted Hartree–Fock orbitals, in x2c-TZVPPall, plus MP2's change on going to x2c-QZVPPall with added diffuse functions. Hf to Hg instead have cc-pwCVTZ-PP and cc-pwCVQZ-PP, with core potentials. The valence is correlated, with any shells just under it, and the rest is frozen. It isn't extrapolated to a complete basis.", "ωB97M-V in PySCF": "A repeat in a second code, PySCF, on the same structures, in def2-TZVPPD, which has core potentials beyond Kr and otherwise no relativity.", "thermal_terms": "An ideal gas at 1 bar, of rigid rotors with PBE0-D3(BJ)'s unscaled harmonic vibrations. The entropy of modes under about 100 cm⁻¹ is damped by Grimme's formula. Only one conformer counts, so entropies and free energies of floppy molecules are rough. All the methods share these terms, and the spin–orbit shift.", "charges_and_bond_orders": "Intrinsic charges and spin populations come from our DFT code's own form of intrinsic atomic orbitals, and bond orders are Wiberg–Mayer indices in similar orbitals.", "spin_orbit_coupling": "Only degenerate radicals' first-order lowering is counted, from their PBE0 orbitals, or for a free atom from our DFT code's built-in PBE atom."}, "check_against_measurements": "This reaction counts as unchecked, as the check had too few cases like it. On 36 measured main-group bond enthalpies (nearly all to H, halogens or alkyls, and none of them to Ga or In), ωB97M-V is off by a mean of 10 kJ/mol (3.1%), and passes the marks that were set beforehand.", "check_of_the_search": "Of 139 random reactions that were searched again, with 2.5 times the effort and other random starts, 0 of 263 species and 2 of 32 saddles came out over 4 kJ/mol lower. The largest fall in a barrier was 41 kJ/mol (13%). The reaction enthalpies moved by a mean of 0.1 kJ/mol (0.04%). That leaves out 1 whose repeat hadn't ended.", "products_less_reactants": {"enthalpy_at_298_K_kJ_per_mol": {"ωB97M-V": 458.1, "PBE0-D3(BJ)": 431.2, "r²SCAN-D4": 411.2, "ωB97M(2)": 455.8, "CCSD(T)": 450.1, "ωB97M-V in PySCF": 457.8}, "agreement": "The 6 values agree on its sign. They span 47 kJ/mol, or 10% of ωB97M-V's.", "its_parts_kJ_per_mol": {"ωB97M-V electronic energy": 469.2, "spin–orbit shift": 0.0, "PBE0-D3(BJ) zero-point energy": -12.5, "heating to 298 K": 1.3}, "PBE0-D3(BJ)_entropy_at_298_K_J_per_mol_K": 191, "ωB97M-V_Gibbs_energy_at_1_bar_kJ_per_mol": {"298 K": 401, "500 K": 361, "700 K": 322}, "D3(BJ)_dispersion's_part_of_PBE0's_value_kJ_per_mol": 19.6}, "the_broken_bond_in_PBE0-D3(BJ)": {"ligand": "Ph", "distances_Å": {"Si–C": 1.852}, "bond_order": 0.8, "relaxed_force_constant_N_per_m": 316, "ligand's_intrinsic_charge_e": -0.31, "ligand's_Bader_charge_e": -0.71, "electronic_energy_to_part_the_unrelaxed_fragments_kJ_per_mol": 458, "their_relaxation_afterwards_kJ_per_mol": {"the rest": -4, "the ligand": -12}}, "ceilings_on_the_rate": {"method": "A rough ceiling, as no path was searched: the equilibrium constant, times the rate at which the two products would rejoin if every collision of hard spheres 5 Å across did so, and at most kT/h. A barrier to rejoining, a change of spin or the need to line up makes the real rate lower, perhaps by powers of ten. It's the forward rate alone, in the high-pressure limit, so a small molecule at a reactor's pressure can be far slower, and a surface far faster. The rates aren't checked against measurements, and an error of 10 kJ/mol changes one 8-fold at 300 °C. The methods share their entropies, whose error can be tenfold too, and isn't in the spread.", "200 °C": {"log10_of_the_rate_per_s": {"ωB97M-V": -30.7, "PBE0-D3(BJ)": -27.8, "r²SCAN-D4": -25.5, "ωB97M(2)": -30.5, "CCSD(T)": -29.8}, "spread_across_methods_in_powers_of_ten": 5.2, "in_ωB97M-V": {"set_by": "the products' parting", "ΔH_kJ_per_mol": 457, "log10_of_the_prefactor_of_exp(−ΔH/RT)_per_s": 19.7}}, "300 °C": {"log10_of_the_rate_per_s": {"ωB97M-V": -21.9, "PBE0-D3(BJ)": -19.5, "r²SCAN-D4": -17.6, "ωB97M(2)": -21.7, "CCSD(T)": -21.2}, "spread_across_methods_in_powers_of_ten": 4.3, "in_ωB97M-V": {"set_by": "the products' parting", "ΔH_kJ_per_mol": 456, "log10_of_the_prefactor_of_exp(−ΔH/RT)_per_s": 19.6}}, "400 °C": {"log10_of_the_rate_per_s": {"ωB97M-V": -15.7, "PBE0-D3(BJ)": -13.6, "r²SCAN-D4": -12.1, "ωB97M(2)": -15.5, "CCSD(T)": -15.1}, "spread_across_methods_in_powers_of_ten": 3.6, "in_ωB97M-V": {"set_by": "the products' parting", "ΔH_kJ_per_mol": 454, "log10_of_the_prefactor_of_exp(−ΔH/RT)_per_s": 19.6}}}, "species": [{"species": "SiPh(OMe)3", "name": "trimethoxy(phenyl)silane", "formula": "C9H14O3Si", "spin": "singlet", "starts_relaxed": {"by the learned potential": 32, "by DFT, until clearly higher": 3}, "in_PBE0-D3(BJ)": {"bonds_to_the_centre": [{"ligand": "Ph", "count": 1, "distances_Å": {"Si–C": 1.852}, "bond_order": 0.8, "relaxed_force_constant_N_per_m": 316, "ligand's_intrinsic_charge_e": -0.31}, {"ligand": "OMe", "count": 3, "distances_Å": {"Si–O": 1.63}, "bond_order": 0.77, "relaxed_force_constant_N_per_m": 481, "ligand's_intrinsic_charge_e": -0.45}], "angles_degrees": {"C–Si–O": [107, 110, 114], "O–Si–O": [105, 107, 113]}, "centre's_charge_e": {"intrinsic": 1.68, "Bader": 3.18}, "dipole_moment_D": 0.94, "highest_filled_level_eV": -7.34, "orbital_gap_eV": 6.7, "zero_point_energy_kJ_per_mol": 578.7, "entropy_at_298_K_J_per_mol_K": 524, "strongest_harmonic_infrared_bands_[cm⁻¹,km/mol]": [[768, 156], [1147, 571], [1161, 179], [1216, 236], [3024, 183]], "atoms_Å": "Si 0.000 0.000 0.000; C 0.714 0.415 2.699; C 1.119 1.157 3.799; C 1.417 2.503 3.652; C 1.309 3.104 2.405; C 0.901 2.359 1.309; C 0.595 1.003 1.438; H 0.493 -0.640 2.824; H 1.206 0.684 4.770; H 1.736 3.085 4.508; H 1.545 4.155 2.288; H 0.823 2.831 0.337; C -2.369 -0.901 0.892; O -1.619 -0.178 -0.056; H -3.413 -0.894 0.578; H -2.302 -0.442 1.883; H -2.028 -1.938 0.959; C 0.030 0.437 -2.647; O 0.450 0.793 -1.348; H 0.329 -0.585 -2.896; H -1.056 0.517 -2.744; H 0.500 1.120 -3.354; C 1.979 -1.809 0.153; O 0.600 -1.522 0.087; H 2.481 -1.553 -0.785; H 2.097 -2.879 0.330; H 2.466 -1.263 0.967"}}, {"species": "Si(OMe)3", "name": "trimethoxosilicon", "formula": "C3H9O3Si", "spin": "doublet", "⟨S²⟩_in_ωB97M-V": 0.751, "starts_relaxed": {"by the learned potential": 32, "by DFT, until clearly higher": 2}, "in_PBE0-D3(BJ)": {"bonds_to_the_centre": [{"ligand": "OMe", "count": 3, "distances_Å": {"Si–O": 1.635}, "bond_order": 0.82, "relaxed_force_constant_N_per_m": 456, "ligand's_intrinsic_charge_e": -0.45}], "angles_degrees": {"O–Si–O": [108]}, "centre's_charge_e": {"intrinsic": 1.34, "Bader": 2.45}, "centre's_intrinsic_spin_population": 0.73, "dipole_moment_D": 0.55, "highest_filled_level_eV": -5.62, "orbital_gap_eV": 3.81, "zero_point_energy_kJ_per_mol": 335.6, "entropy_at_298_K_J_per_mol_K": 427, "strongest_harmonic_infrared_bands_[cm⁻¹,km/mol]": [[823, 181], [1141, 726], [1209, 246], [3029, 204], [3098, 80]], "atoms_Å": "Si 0.000 0.000 0.000; C 1.445 -1.307 1.879; O 1.193 -0.985 0.527; H 1.682 -0.411 2.458; H 2.299 -1.983 1.908; H 0.588 -1.808 2.337; C 0.248 -0.805 -2.572; O 0.193 0.224 -1.608; H 0.373 -0.341 -3.551; H 1.093 -1.473 -2.386; H -0.674 -1.394 -2.581; C -0.594 2.602 0.453; O 0.165 1.447 0.743; H -0.453 2.915 -0.584; H -1.661 2.433 0.629; H -0.255 3.400 1.113"}}, {"species": "Ph", "name": "phenyl radical", "formula": "C6H5", "smiles": "[c]1ccccc1", "spin": "doublet", "⟨S²⟩_in_ωB97M-V": 0.759}], "run_times": ["search over shapes, conformers and spins, with the learned potential OrbMol-v2, 3 runs (11 to 27 atoms): 17 to 100 s each on 4 vCPUs (AMD EPYC).", "PBE0-D3(BJ) relaxations and vibrations, in our DFT code (27 atoms): 103 s on 16 vCPUs (AMD EPYC).", "single points in four functionals, with PBE0's charges and bond orders, in our DFT code (27 atoms): 78 s on 16 vCPUs (AMD EPYC).", "PBE0-D3(BJ) relaxations and vibrations, in our DFT code (16 atoms): 60 s on 8 vCPUs (AMD EPYC).", "single points in four functionals, with PBE0's charges and bond orders, in our DFT code (16 atoms): 38 s on 8 vCPUs (AMD EPYC).", "PBE0-D3(BJ) relaxations and vibrations, in our DFT code (11 atoms): 28 s on 4 vCPUs (AMD EPYC).", "single points in four functionals, with PBE0's charges and bond orders, in our DFT code (11 atoms): 41 s on 4 vCPUs (AMD EPYC).", "CCSD(T) in a triple-zeta basis, and MP2 in a quadruple-zeta one, in our DFT code (27 atoms): 44 s on one H200.", "CCSD(T) in a triple-zeta basis, and MP2 in a quadruple-zeta one, in our DFT code, 2 runs (11 to 16 atoms): 76 to 532 s each on 16 vCPUs (AMD EPYC).", "PBE0-D3(BJ) single points of the two unrelaxed fragments, in our DFT code (16 atoms): 5 s on 8 vCPUs (AMD EPYC)."]}